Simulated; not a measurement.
{"formula": "Mn2TaSi", "space_group": "Fm-3m", "property": "Bader charges", "method": {"name": "r²SCAN, with Bader's analysis of the density", "program": "our DFT code", "known_error": "In our tests on over 100 crystals, our DFT code's and VASP's mean charges of an element differed by 0.01 e in the median, and by about 0.3 e at most, in perchlorates, where our DFT code's match a calculation with all the electrons."}, "notes": ["A Bader charge is not an oxidation state: in a salt it's usually smaller, and in an alloy it also counts how the atoms share the space.", "Our own script averages the atoms' charges, and gives any maximum of the density on a bond between two like atoms of a non-metal or metalloid to those atoms.", "Electrons between the atoms, as in an electride, count as an atom's unless the density has a maximum there.", "The values leave out spin–orbit coupling.", "The remaining notes are on the crystal's structure and ground state.", "r²SCAN can give a metal moments that are too large, or that the real one lacks, and can choose the wrong order."], "values": {"mean_charges_e": {"Mn": -0.24, "Ta": 0.91, "Si": -0.44}, "mean_basin_volumes_Å3": {"Mn": 11.5, "Ta": 13.0, "Si": 13.6}}, "structure": {"cell": {"a": 5.83}, "sites": [["Mn", "8c", 0.25, 0.25, 0.25], ["Ta", "4a", 0, 0, 0], ["Si", "4b", 0.5, 0.5, 0.5]], "relaxed_in": "r²SCAN", "starting_structure": "a calculated one from the Alexandria database"}, "ground_state": {"method": "r²SCAN", "program": "our DFT code", "energy_above_hull_meV_per_atom": 171, "magnetic_order": "ferromagnetic"}, "run_times": {"this_property": ["Our DFT code, r²SCAN single point with Bader charges (4 atoms, 16×16×16 k-mesh, spin-polarised): 35 s on 4 vCPUs (AMD EPYC)."]}}